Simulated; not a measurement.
{"series": "On InF₃(01-12), a reagent hands one Cl to one In atom that has 1 already, and leaves with one of the surface's halogen atoms", "what_changes": "the reagent", "about": "These values are gathered from the members' own records, and the series may have further members that aren't given here. A pair of members is compared in the methods that have both. The methods disagree on it if two put it in opposite orders, each by more than any stated margin, and it's otherwise too close to tell if one is within that margin. Signs are counted likewise. A percentage is null where the mean size is within the margin. Agreement between methods doesn't show that they're right.", "quantities": [{"quantity": "the barrier from the lowest earlier minimum on the surface to the saddle, in eV", "methods_and_checks": ["A model of a step in thermal atomic layer etching. Materials and reagents are varied systematically, so this pair needn't be a known or workable etch. A star marks what is bound to the surface. Each gas is the one written molecule, though some would condense or form dimers, as those of Al and Ga do strongly. Plane-wave PAW DFT on slabs in the DFT code, with no zero-point terms. A learned potential proposed the structures, r²SCAN+rVV10 converged them, and any other method is a single point on those. This sort missed our check against the temperatures at which chlorosilanes begin to exchange Cl for F on fluoride powders, which tests only an order. Over 14 cases, the path's highest point over the free reagent in r²SCAN+rVV10 put 16 of 22 like pairs (73%) in the measured order, where the mark was 75% and chance gives 50%. No other reagent or sort of surface was tested. Si(CH₃)₄, which doesn't react, lay above SiCl₄ on 5 of the 5 fluorides that have both values, where the mark was 5 of 6. No single step's measured barrier was found. RPBE has no dispersion term, so can put a state that dispersion binds, as it does a large adsorbed molecule, far too high. The methods' agreement is therefore also counted without it. A search with twice the effort and another seed led DFT to a highest saddle or a product over 0.1 eV lower in 8 of 28 repeated cases (by up to 1.19 eV), and to another sort of outcome in 3. On bare oxides alone, it found a lower one in 4 of 7. "], "members": [{"member": "AlCl(CH₃)₂", "note": "F* + AlCl(CH₃)₂ → Cl* + AlF(CH₃)₂. Al goes to a bridging F of the same In atom. Another pose relaxed to a reacted state, so there may be an easier way. The Al–F bond is already made at the path's start, and its forming may have a barrier. In r²SCAN+rVV10 this path's own products lie 0.9 eV above the saddle. No path was converged up to one of its minima, so a higher saddle may lie there. Its own record lists a doubt. It counts from the gas bound at another site.", "r²SCAN+rVV10": 1.1, "HSE06-D3(BJ)": 1.34, "rev-vdW-DF2": 1.21, "RPBE": 1.89, "ωB97M-V": 1.16}, {"member": "BCl₃", "note": "F* + BCl₃ → Cl* + BFCl₂. B goes to a bridging F of the same In atom.", "r²SCAN+rVV10": 0.93, "HSE06-D3(BJ)": 1.11, "rev-vdW-DF2": 0.96, "RPBE": 1.26, "ωB97M-V": 0.97}, {"member": "SiCl₄", "note": "F* + SiCl₄ → Cl* + SiFCl₃. Si goes to a bridging F that isn't bonded to that In atom. DFT also followed a path whose top lies 0.11 eV lower. Other bonds have also changed by the path's end. Its own record lists a doubt.", "r²SCAN+rVV10": 0.65, "HSE06-D3(BJ)": 0.7, "rev-vdW-DF2": 0.66, "RPBE": 1.01, "ωB97M-V": 0.7}, {"member": "TiCl₄", "note": "F* + TiCl₄ → Cl* + TiFCl₃. Ti goes to a bridging F of the same In atom. No path was found."}], "agreement": {"margin": 0.03, "all methods but RPBE": {"on_each_member's_sign": {"agree": 3, "disagree": 0}, "on_each_pair's_order": {"agree": 3, "disagree": 0}}, "all methods": {"on_each_member's_sign": {"agree": 3, "disagree": 0}, "on_each_pair's_order": {"agree": 3, "disagree": 0}}, "HSE06-D3(BJ) against r²SCAN+rVV10": {"on_each_member's_sign": {"agree": 3, "disagree": 0}, "on_each_pair's_order": {"agree": 3, "disagree": 0}, "mean_difference": 0.157, "mean_absolute_difference_as_percent_of_the_mean_size": 17.5, "mean_absolute_difference_in_changes_between_members_as_percent_of_their_mean_size": 42.2}, "rev-vdW-DF2 against r²SCAN+rVV10": {"on_each_member's_sign": {"agree": 3, "disagree": 0}, "on_each_pair's_order": {"agree": 3, "disagree": 0}, "mean_difference": 0.05, "mean_absolute_difference_as_percent_of_the_mean_size": 5.6, "mean_absolute_difference_in_changes_between_members_as_percent_of_their_mean_size": 22.2}, "ωB97M-V against r²SCAN+rVV10": {"on_each_member's_sign": {"agree": 3, "disagree": 0}, "on_each_pair's_order": {"agree": 3, "disagree": 0}, "mean_difference": 0.05, "mean_absolute_difference_as_percent_of_the_mean_size": 5.6, "mean_absolute_difference_in_changes_between_members_as_percent_of_their_mean_size": 4.4}, "RPBE against r²SCAN+rVV10": {"on_each_member's_sign": {"agree": 3, "disagree": 0}, "on_each_pair's_order": {"agree": 3, "disagree": 0}, "mean_difference": 0.493, "mean_absolute_difference_as_percent_of_the_mean_size": 55.2, "mean_absolute_difference_in_changes_between_members_as_percent_of_their_mean_size": 102.2}}}, {"quantity": "the largest rise on the whole way from the reactants to the products, any desorption included, in eV", "methods_and_checks": ["A model of a step in thermal atomic layer etching. Materials and reagents are varied systematically, so this pair needn't be a known or workable etch. A star marks what is bound to the surface. Each gas is the one written molecule, though some would condense or form dimers, as those of Al and Ga do strongly. Plane-wave PAW DFT on slabs in the DFT code, with no zero-point terms. A learned potential proposed the structures, r²SCAN+rVV10 converged them, and any other method is a single point on those. This sort missed our check against the temperatures at which chlorosilanes begin to exchange Cl for F on fluoride powders, which tests only an order. Over 14 cases, the path's highest point over the free reagent in r²SCAN+rVV10 put 16 of 22 like pairs (73%) in the measured order, where the mark was 75% and chance gives 50%. No other reagent or sort of surface was tested. Si(CH₃)₄, which doesn't react, lay above SiCl₄ on 5 of the 5 fluorides that have both values, where the mark was 5 of 6. No single step's measured barrier was found. RPBE has no dispersion term, so can put a state that dispersion binds, as it does a large adsorbed molecule, far too high. The methods' agreement is therefore also counted without it. A search with twice the effort and another seed led DFT to a highest saddle or a product over 0.1 eV lower in 8 of 28 repeated cases (by up to 1.19 eV), and to another sort of outcome in 3. On bare oxides alone, it found a lower one in 4 of 7. "], "members": [{"member": "AlCl(CH₃)₂", "note": "F* + AlCl(CH₃)₂ → Cl* + AlF(CH₃)₂. Al goes to a bridging F of the same In atom. Another pose relaxed to a reacted state, so there may be an easier way. The Al–F bond is already made at the path's start, and its forming may have a barrier. In r²SCAN+rVV10 this path's own products lie 0.9 eV above the saddle. No path was converged up to one of its minima, so a higher saddle may lie there. In r²SCAN+rVV10 it is the leaving molecule's desorption (with any later settling of the surface), after the exchange, from the most strongly bound state that a separate search found, into which no path was calculated. Along the path alone it's 2.31 eV. Its own record lists a doubt.", "r²SCAN+rVV10": 2.45, "HSE06-D3(BJ)": 2.36, "rev-vdW-DF2": 2.09, "RPBE": 1.89, "ωB97M-V": 2.38}, {"member": "BCl₃", "note": "F* + BCl₃ → Cl* + BFCl₂. B goes to a bridging F of the same In atom.", "r²SCAN+rVV10": 1.48, "HSE06-D3(BJ)": 1.46, "rev-vdW-DF2": 1.25, "RPBE": 1.26, "ωB97M-V": 1.45}, {"member": "SiCl₄", "note": "F* + SiCl₄ → Cl* + SiFCl₃. Si goes to a bridging F that isn't bonded to that In atom. DFT also followed a path whose top lies 0.11 eV lower. Other bonds have also changed by the path's end. Its path ends far above the lowest product."}, {"member": "TiCl₄", "note": "F* + TiCl₄ → Cl* + TiFCl₃. Ti goes to a bridging F of the same In atom. No path was found."}], "agreement": {"margin": 0.03, "all methods but RPBE": {"on_each_member's_sign": {"agree": 2, "disagree": 0}, "on_each_pair's_order": {"agree": 1, "disagree": 0}}, "all methods": {"on_each_member's_sign": {"agree": 2, "disagree": 0}, "on_each_pair's_order": {"agree": 1, "disagree": 0}}, "HSE06-D3(BJ) against r²SCAN+rVV10": {"on_each_member's_sign": {"agree": 2, "disagree": 0}, "on_each_pair's_order": {"agree": 1, "disagree": 0}, "mean_difference": -0.055, "mean_absolute_difference_as_percent_of_the_mean_size": 2.8, "mean_absolute_difference_in_changes_between_members_as_percent_of_their_mean_size": 7.2}, "rev-vdW-DF2 against r²SCAN+rVV10": {"on_each_member's_sign": {"agree": 2, "disagree": 0}, "on_each_pair's_order": {"agree": 1, "disagree": 0}, "mean_difference": -0.295, "mean_absolute_difference_as_percent_of_the_mean_size": 15.0, "mean_absolute_difference_in_changes_between_members_as_percent_of_their_mean_size": 13.4}, "ωB97M-V against r²SCAN+rVV10": {"on_each_member's_sign": {"agree": 2, "disagree": 0}, "on_each_pair's_order": {"agree": 1, "disagree": 0}, "mean_difference": -0.05, "mean_absolute_difference_as_percent_of_the_mean_size": 2.5, "mean_absolute_difference_in_changes_between_members_as_percent_of_their_mean_size": 4.1}, "RPBE against r²SCAN+rVV10": {"on_each_member's_sign": {"agree": 2, "disagree": 0}, "on_each_pair's_order": {"agree": 1, "disagree": 0}, "mean_difference": -0.39, "mean_absolute_difference_as_percent_of_the_mean_size": 19.8, "mean_absolute_difference_in_changes_between_members_as_percent_of_their_mean_size": 35.1}}}, {"quantity": "the saddle's energy from the gas, in eV", "methods_and_checks": ["A model of a step in thermal atomic layer etching. Materials and reagents are varied systematically, so this pair needn't be a known or workable etch. A star marks what is bound to the surface. Each gas is the one written molecule, though some would condense or form dimers, as those of Al and Ga do strongly. Plane-wave PAW DFT on slabs in the DFT code, with no zero-point terms. A learned potential proposed the structures, r²SCAN+rVV10 converged them, and any other method is a single point on those. This sort missed our check against the temperatures at which chlorosilanes begin to exchange Cl for F on fluoride powders, which tests only an order. Over 14 cases, the path's highest point over the free reagent in r²SCAN+rVV10 put 16 of 22 like pairs (73%) in the measured order, where the mark was 75% and chance gives 50%. No other reagent or sort of surface was tested. Si(CH₃)₄, which doesn't react, lay above SiCl₄ on 5 of the 5 fluorides that have both values, where the mark was 5 of 6. No single step's measured barrier was found. RPBE has no dispersion term, so can put a state that dispersion binds, as it does a large adsorbed molecule, far too high. The methods' agreement is therefore also counted without it. A search with twice the effort and another seed led DFT to a highest saddle or a product over 0.1 eV lower in 8 of 28 repeated cases (by up to 1.19 eV), and to another sort of outcome in 3. On bare oxides alone, it found a lower one in 4 of 7. "], "members": [{"member": "AlCl(CH₃)₂", "note": "F* + AlCl(CH₃)₂ → Cl* + AlF(CH₃)₂. Al goes to a bridging F of the same In atom. Another pose relaxed to a reacted state, so there may be an easier way. The Al–F bond is already made at the path's start, and its forming may have a barrier. In r²SCAN+rVV10 this path's own products lie 0.9 eV above the saddle. No path was converged up to one of its minima, so a higher saddle may lie there. Its own record lists a doubt.", "r²SCAN+rVV10": -1.07, "HSE06-D3(BJ)": -0.82, "rev-vdW-DF2": -0.73, "RPBE": 0.71, "ωB97M-V": -0.95}, {"member": "BCl₃", "note": "F* + BCl₃ → Cl* + BFCl₂. B goes to a bridging F of the same In atom.", "r²SCAN+rVV10": -0.13, "HSE06-D3(BJ)": -0.03, "rev-vdW-DF2": 0.05, "RPBE": 1.05, "ωB97M-V": -0.14}, {"member": "SiCl₄", "note": "F* + SiCl₄ → Cl* + SiFCl₃. Si goes to a bridging F that isn't bonded to that In atom. DFT also followed a path whose top lies 0.11 eV lower. Other bonds have also changed by the path's end. Its own record lists a doubt.", "r²SCAN+rVV10": 0.15, "HSE06-D3(BJ)": 0.21, "rev-vdW-DF2": 0.31, "RPBE": 1.41, "ωB97M-V": 0.21}, {"member": "TiCl₄", "note": "F* + TiCl₄ → Cl* + TiFCl₃. Ti goes to a bridging F of the same In atom. No path was found."}], "agreement": {"margin": 0.03, "all methods but RPBE": {"on_each_member's_sign": {"agree": 2, "disagree": 1}, "on_each_pair's_order": {"agree": 3, "disagree": 0}}, "all methods": {"on_each_member's_sign": {"agree": 1, "disagree": 2}, "on_each_pair's_order": {"agree": 3, "disagree": 0}}, "HSE06-D3(BJ) against r²SCAN+rVV10": {"on_each_member's_sign": {"agree": 2, "disagree": 0, "too_close_to_tell": 1}, "on_each_pair's_order": {"agree": 3, "disagree": 0}, "mean_difference": 0.137, "mean_absolute_difference_as_percent_of_the_mean_size": 30.4, "mean_absolute_difference_in_changes_between_members_as_percent_of_their_mean_size": 15.6}, "rev-vdW-DF2 against r²SCAN+rVV10": {"on_each_member's_sign": {"agree": 2, "disagree": 1}, "on_each_pair's_order": {"agree": 3, "disagree": 0}, "mean_difference": 0.227, "mean_absolute_difference_as_percent_of_the_mean_size": 50.4, "mean_absolute_difference_in_changes_between_members_as_percent_of_their_mean_size": 14.8}, "ωB97M-V against r²SCAN+rVV10": {"on_each_member's_sign": {"agree": 3, "disagree": 0}, "on_each_pair's_order": {"agree": 3, "disagree": 0}, "mean_difference": 0.0567, "mean_absolute_difference_as_percent_of_the_mean_size": 14.1, "mean_absolute_difference_in_changes_between_members_as_percent_of_their_mean_size": 10.7}, "RPBE against r²SCAN+rVV10": {"on_each_member's_sign": {"agree": 1, "disagree": 2}, "on_each_pair's_order": {"agree": 3, "disagree": 0}, "mean_difference": 1.41, "mean_absolute_difference_as_percent_of_the_mean_size": 312.6, "mean_absolute_difference_in_changes_between_members_as_percent_of_their_mean_size": 49.2}}}, {"quantity": "the adsorption energy, in eV", "methods_and_checks": ["A model of a step in thermal atomic layer etching. Materials and reagents are varied systematically, so this pair needn't be a known or workable etch. A star marks what is bound to the surface. Each gas is the one written molecule, though some would condense or form dimers, as those of Al and Ga do strongly. Plane-wave PAW DFT on slabs in the DFT code, with no zero-point terms. A learned potential proposed the structures, r²SCAN+rVV10 converged them, and any other method is a single point on those. This sort missed our check against the temperatures at which chlorosilanes begin to exchange Cl for F on fluoride powders, which tests only an order. Over 14 cases, the path's highest point over the free reagent in r²SCAN+rVV10 put 16 of 22 like pairs (73%) in the measured order, where the mark was 75% and chance gives 50%. No other reagent or sort of surface was tested. Si(CH₃)₄, which doesn't react, lay above SiCl₄ on 5 of the 5 fluorides that have both values, where the mark was 5 of 6. No single step's measured barrier was found. RPBE has no dispersion term, so can put a state that dispersion binds, as it does a large adsorbed molecule, far too high. The methods' agreement is therefore also counted without it. A search with twice the effort and another seed led DFT to a highest saddle or a product over 0.1 eV lower in 8 of 28 repeated cases (by up to 1.19 eV), and to another sort of outcome in 3. On bare oxides alone, it found a lower one in 4 of 7. "], "members": [{"member": "AlCl(CH₃)₂", "note": "F* + AlCl(CH₃)₂ → Cl* + AlF(CH₃)₂. The gas is bound as an adduct, by its Al to the surface's F. Its own record lists a doubt.", "r²SCAN+rVV10": -2.17, "HSE06-D3(BJ)": -2.17, "rev-vdW-DF2": -1.94, "RPBE": -1.18, "ωB97M-V": -2.11}, {"member": "BCl₃", "note": "F* + BCl₃ → Cl* + BFCl₂. The gas is bound as an adduct, by its B to the surface's F.", "r²SCAN+rVV10": -1.29, "HSE06-D3(BJ)": -1.32, "rev-vdW-DF2": -1.1, "RPBE": -0.35, "ωB97M-V": -1.28}, {"member": "SiCl₄", "note": "F* + SiCl₄ → Cl* + SiFCl₃. Its own record lists a doubt.", "r²SCAN+rVV10": -0.49, "HSE06-D3(BJ)": -0.5, "rev-vdW-DF2": -0.36, "RPBE": 0.4, "ωB97M-V": -0.49}, {"member": "TiCl₄", "note": "F* + TiCl₄ → Cl* + TiFCl₃. The gas is bound as an adduct, by its Ti to the surface's F.", "r²SCAN+rVV10": -1.83, "HSE06-D3(BJ)": -1.68, "rev-vdW-DF2": -1.43, "RPBE": 0.11, "ωB97M-V": -1.77}], "agreement": {"margin": 0.03, "all methods but RPBE": {"on_each_member's_sign": {"agree": 4, "disagree": 0}, "on_each_pair's_order": {"agree": 6, "disagree": 0}}, "all methods": {"on_each_member's_sign": {"agree": 2, "disagree": 2}, "on_each_pair's_order": {"agree": 5, "disagree": 1}}, "HSE06-D3(BJ) against r²SCAN+rVV10": {"on_each_member's_sign": {"agree": 4, "disagree": 0}, "on_each_pair's_order": {"agree": 6, "disagree": 0}, "mean_difference": 0.0275, "mean_absolute_difference_as_percent_of_the_mean_size": 3.3, "mean_absolute_difference_in_changes_between_members_as_percent_of_their_mean_size": 9.9}, "rev-vdW-DF2 against r²SCAN+rVV10": {"on_each_member's_sign": {"agree": 4, "disagree": 0}, "on_each_pair's_order": {"agree": 6, "disagree": 0}, "mean_difference": 0.238, "mean_absolute_difference_as_percent_of_the_mean_size": 16.4, "mean_absolute_difference_in_changes_between_members_as_percent_of_their_mean_size": 15.2}, "ωB97M-V against r²SCAN+rVV10": {"on_each_member's_sign": {"agree": 4, "disagree": 0}, "on_each_pair's_order": {"agree": 6, "disagree": 0}, "mean_difference": 0.0325, "mean_absolute_difference_as_percent_of_the_mean_size": 2.2, "mean_absolute_difference_in_changes_between_members_as_percent_of_their_mean_size": 4.1}, "RPBE against r²SCAN+rVV10": {"on_each_member's_sign": {"agree": 2, "disagree": 2}, "on_each_pair's_order": {"agree": 5, "disagree": 1}, "mean_difference": 1.19, "mean_absolute_difference_as_percent_of_the_mean_size": 82.4, "mean_absolute_difference_in_changes_between_members_as_percent_of_their_mean_size": 57.3}}}, {"quantity": "the reaction energy, in eV", "methods_and_checks": ["A model of a step in thermal atomic layer etching. Materials and reagents are varied systematically, so this pair needn't be a known or workable etch. A star marks what is bound to the surface. Each gas is the one written molecule, though some would condense or form dimers, as those of Al and Ga do strongly. Plane-wave PAW DFT on slabs in the DFT code, with no zero-point terms. A learned potential proposed the structures, r²SCAN+rVV10 converged them, and any other method is a single point on those. This sort missed our check against the temperatures at which chlorosilanes begin to exchange Cl for F on fluoride powders, which tests only an order. Over 14 cases, the path's highest point over the free reagent in r²SCAN+rVV10 put 16 of 22 like pairs (73%) in the measured order, where the mark was 75% and chance gives 50%. No other reagent or sort of surface was tested. Si(CH₃)₄, which doesn't react, lay above SiCl₄ on 5 of the 5 fluorides that have both values, where the mark was 5 of 6. No single step's measured barrier was found. RPBE has no dispersion term, so can put a state that dispersion binds, as it does a large adsorbed molecule, far too high. The methods' agreement is therefore also counted without it. A search with twice the effort and another seed led DFT to a highest saddle or a product over 0.1 eV lower in 8 of 28 repeated cases (by up to 1.19 eV), and to another sort of outcome in 3. On bare oxides alone, it found a lower one in 4 of 7. "], "members": [{"member": "AlCl(CH₃)₂", "note": "F* + AlCl(CH₃)₂ → Cl* + AlF(CH₃)₂. Its own record lists a doubt.", "r²SCAN+rVV10": -0.2, "HSE06-D3(BJ)": -0.23, "rev-vdW-DF2": -0.28, "RPBE": -0.04, "ωB97M-V": -0.22}, {"member": "BCl₃", "note": "F* + BCl₃ → Cl* + BFCl₂.", "r²SCAN+rVV10": -0.59, "HSE06-D3(BJ)": -0.63, "rev-vdW-DF2": -0.59, "RPBE": -0.36, "ωB97M-V": -0.61}, {"member": "SiCl₄", "note": "F* + SiCl₄ → Cl* + SiFCl₃. The forms with several ligands are from one search alone. The surface after is in the lowest form that was found with the ligand on that atom, and not the path's own. Its own record lists a doubt.", "r²SCAN+rVV10": -0.53, "rev-vdW-DF2": -0.52, "RPBE": -0.28, "HSE06-D3(BJ)": -0.52, "ωB97M-V": -0.52}, {"member": "TiCl₄", "note": "F* + TiCl₄ → Cl* + TiFCl₃.", "r²SCAN+rVV10": -0.2, "HSE06-D3(BJ)": -0.23, "rev-vdW-DF2": -0.24, "RPBE": -0.07, "ωB97M-V": -0.24}], "agreement": {"margin": 0.03, "all methods but RPBE": {"on_each_member's_sign": {"agree": 4, "disagree": 0}, "on_each_pair's_order": {"agree": 5, "disagree": 0, "too_close_to_tell": 1}}, "all methods": {"on_each_member's_sign": {"agree": 4, "disagree": 0}, "on_each_pair's_order": {"agree": 5, "disagree": 0, "too_close_to_tell": 1}}, "HSE06-D3(BJ) against r²SCAN+rVV10": {"on_each_member's_sign": {"agree": 4, "disagree": 0}, "on_each_pair's_order": {"agree": 5, "disagree": 0, "too_close_to_tell": 1}, "mean_difference": -0.0225, "mean_absolute_difference_as_percent_of_the_mean_size": 7.2, "mean_absolute_difference_in_changes_between_members_as_percent_of_their_mean_size": 10.0}, "rev-vdW-DF2 against r²SCAN+rVV10": {"on_each_member's_sign": {"agree": 4, "disagree": 0}, "on_each_pair's_order": {"agree": 5, "disagree": 0, "too_close_to_tell": 1}, "mean_difference": -0.0275, "mean_absolute_difference_as_percent_of_the_mean_size": 8.6, "mean_absolute_difference_in_changes_between_members_as_percent_of_their_mean_size": 20.7}, "ωB97M-V against r²SCAN+rVV10": {"on_each_member's_sign": {"agree": 4, "disagree": 0}, "on_each_pair's_order": {"agree": 5, "disagree": 0, "too_close_to_tell": 1}, "mean_difference": -0.0175, "mean_absolute_difference_as_percent_of_the_mean_size": 5.9, "mean_absolute_difference_in_changes_between_members_as_percent_of_their_mean_size": 10.0}, "RPBE against r²SCAN+rVV10": {"on_each_member's_sign": {"agree": 4, "disagree": 0}, "on_each_pair's_order": {"agree": 5, "disagree": 0, "too_close_to_tell": 1}, "mean_difference": 0.193, "mean_absolute_difference_as_percent_of_the_mean_size": 50.7, "mean_absolute_difference_in_changes_between_members_as_percent_of_their_mean_size": 28.7}}}]}